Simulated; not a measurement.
{"film": "amorphous In–Ga–Zn oxide (In:Ga:Zn = 4:2:3)", "defect": "one added O", "method": "Plane-wave PAW DFT in our DFT code, at the one k-point (¼, ¼, ¼) and at the film's own fixed lattice. r²SCAN found the structures, with the middle of a smooth cutoff at 330 eV in the searches and then at 540 eV. HSE06, DD-PBE0 and HISS are single points at those structures, at 510 eV. DD-PBE0 has 1/ε∞ = 0.267 of exact exchange, by the film's calculated ε∞, and HISS is a double range-separated hybrid. An even number of electrons was relaxed without spin, and then tested for a lower magnetic state in r²SCAN, but in the hybrids only at a peroxide's saddles with a narrow gap. \"HSE06, relaxed\" is no single point, but has each structure converged again in HSE06. At each charge DFT relaxed starting structures about the site. Where a first round of those gave a form of the wanted sort, with an even number of electrons, a learned potential proposed more. The lowest form of that sort was taken, which needn't be the lowest in the cell. Where hops were searched, it then settled, step by step, into any lower minimum that it reaches with its charge kept, either over less than 0.2 eV or, if that minimum is no hop away, by a way no higher than its lowest hop. The film wasn't annealed about it. At −2 the added O is an oxide ion like the rest, and is taken to be the one that is left over when all O are matched to the perfect film's sites by the least movement. At 0 two O are bonded, as a peroxide. The first starts lay within about 3.5 Å of the chosen O, and were followed wherever they relaxed to. The charge −1, which has one hole within 4.2 Å of the added O, was searched from their forms. A single hole counts as trapped if two atoms have at least 0.45 of its spin in r²SCAN, by Hirshfeld's moments. r²SCAN tends to spread a hole, and to distort the film too little about it. It may find none where a hybrid would, and the hybrids' single points may bind one too weakly. That, or a missed form, would make the correlation energy U too low. So a hole was also relaxed in HSE06 directly, with the metals pushed back from one O near the defect, and the spin set there. It began from r²SCAN's lowest minimum, or from the form with no hole, and r²SCAN's starts may include its result. In \"HSE06, relaxed\", levels and comparisons between sites take the lower of the two forms, unless that hole went over 4.2 Å away. Where it's over 0.1 eV the lower, those comparisons leave out the other methods' values that involve this charge, as a film's means always do. They leave out those values in every method where HSE06's hole didn't stay at the defect, and r²SCAN's lies over 0.2 eV above one that spread or went elsewhere. A formation energy has the Fermi level at the same method's conduction edge, counts O from ½O₂ at rest, and has Kumagai and Oba's correction for a charge's images. A level (q/q′) is the Fermi level at which those charges' lowest forms tie. Unless they say otherwise, levels are counted from the same method's conduction edge in the perfect cell, with its atoms at rest, so a positive one is in the band. The valence edge is that cell's highest filled level, and a level under it means that the holes would rather be in the band. Two charges' forms may lie at different places, and what is calculated from both then includes the energy of that move. A site that has no such form, as one that traps nothing, has no value. Two sites that lead to one form count once. Each quantity is over the sites that have it in all the methods shown, if there are at least four, and a method that lacks over a fifth of its sites isn't shown. Any groups are by the metals about the defect's anion, or for a level or a filling about the O that was taken out.", "film's_making": "The film is modelled by 6 cubic, periodic and stoichiometric cells of 168 atoms, with no surface and no hydrogen of their own. A learned potential cooled each from a melt, at 10 K/ps from 1,900 to 700 K, at no pressure. 2 more of this film's cells were dropped for beginning to crystallise. r²SCAN relaxed the cells to zero pressure, though a cube keeps a shear stress of about 1 GPa, and aged them: it put a vacancy (neutral, and +2) or a proton at each O, or a hydride beside each metal atom, relaxed, undid that and relaxed again, and kept any form that was over 0.04 eV lower with no O–O or metal–metal bond. A wider search can still find lower ones. A sputtered or ALD film isn't made so, and its structure may differ.", "known_errors": {"levels": "At 30 sites of ten such defects in three compositions, r²SCAN's search was repeated with up to twice the starts and other random shakes. Of their 55 forms, 51 kept their energy within 0.05 eV. The other four differed by 0.3 to 0.5 eV (20 to 35% of r²SCAN's mean gap), two each way, so a search can miss a lower form. In cells four times as large, relaxed again in r²SCAN at the lower cutoff and with no new search, 55 formation energies moved by 0.13 eV, and 39 levels by 0.12 (root mean squares; both about 9% of that gap). Those of charged added O, of two holes and of two trapped electrons moved by up to 0.5. At the same structures, 16 r²SCAN levels differed in VASP by 0.04 eV, and 47 formation energies by 0.08 (root mean squares; 3 and 6% of that gap). From each method's conduction edge, 27 two-electron levels of added O, and of N, F or Cl in an O's place, lay on average 0.60 eV higher in r²SCAN than in the RPA with G₀W₀'s edge, and 0.42 higher in HSE06 (20 and 14% of G₀W₀'s gap). DD-PBE0's and HISS's differed from the RPA's by 2 and 4% of it (root mean squares)."}, "lab_check": {"levels": "No energy or level of this defect in an amorphous film was compared with a measurement, so those and their trends with composition are unchecked. We found no sound measured energy of a peroxide of In, Ga or Zn. In crystals, the enthalpies of making Li₂O₂, SrO₂ and BaO₂ from their metals' oxides and O₂ were compared with measured ones, at 298 K and with r²SCAN's harmonic modes. HSE06's were too high by 0.29 eV for each added O (a root mean square; 49% of their size), which misses our bar of 0.2 eV, DD-PBE0's by 49%, HISS's by 41% and r²SCAN's by 27%. HSE06's changes between metals were off by 17% of the measured changes, within our bar of 50%. HSE06's gap of amorphous InGaZnO₄ is 21% under measured ones, and DD-PBE0's and HISS's are 8 to 9% over."}, "density_g/cm³": 6.04, "sites": "12 in 6 cells, each an O that was chosen at random, apart from its cell's others", "of_which_had_their_hops_searched,_and_so_could_settle_lower": 12, "mean_gap_eV": {"r²SCAN": 1.12, "HSE06": 2.21, "DD-PBE0": 3.07, "HISS": 3.14, "HSE06, relaxed": 2.27}, "sites_with_a_form_from_r²SCAN's_search,_by_charge": {"0": 12, "−1": 12, "−2": 12}, "sites_with_both_even_charges,_by_the_stablest_at_the_conduction_edge": {"r²SCAN": {"−2": 12}, "HSE06": {"−2": 12}, "DD-PBE0": {"−2": 12}, "HISS": {"−2": 12}, "HSE06, relaxed": {"−2": 11}}, "the level (0/−2) from the conduction edge, in eV": {"sites": 11, "mean": {"r²SCAN": -0.68, "HSE06": -0.79, "DD-PBE0": -1.16, "HSE06, relaxed": -0.82}, "standard_deviation": {"r²SCAN": 0.3, "HSE06": 0.31, "DD-PBE0": 0.31, "HISS": 0.35, "HSE06, relaxed": 0.31}, "most": {"HSE06": -0.29, "DD-PBE0": -0.63, "HISS": -0.45, "HSE06, relaxed": -0.31}}, "the level (0/−1) from the conduction edge, in eV": {"sites": 11, "mean": {"HSE06, relaxed": -0.38}, "standard_deviation": {"HSE06, relaxed": 0.51}, "most": {"HSE06, relaxed": 0.45}}, "the level (−1/−2) from the conduction edge, in eV": {"sites": 12, "mean": {"HSE06, relaxed": -1.28}, "standard_deviation": {"HSE06, relaxed": 0.22}, "least": {"HSE06, relaxed": -1.64}, "most": {"HSE06, relaxed": -0.96}}, "the level (0/−2) over the valence edge, in eV": {"sites": 11, "mean": {"r²SCAN": 0.45, "HSE06": 1.42, "DD-PBE0": 1.92, "HISS": 1.97, "HSE06, relaxed": 1.46}, "least": {"r²SCAN": -0.03, "HSE06": 0.9}, "most": {"r²SCAN": 0.78, "HSE06": 1.8, "DD-PBE0": 2.32, "HISS": 2.57, "HSE06, relaxed": 1.82}}, "the level (0/−1) over the valence edge, in eV": {"sites": 11, "mean": {"HSE06, relaxed": 1.9}, "standard_deviation": {"HSE06, relaxed": 0.46}, "most": {"HSE06, relaxed": 2.59}}, "the level (−1/−2) over the valence edge, in eV": {"sites": 12, "mean": {"HSE06, relaxed": 0.99}, "standard_deviation": {"HSE06, relaxed": 0.24}, "most": {"HSE06, relaxed": 1.33}}, "the correlation energy U, which is the second electron's level less the first's, in eV": {"sites": 11, "mean": {"HSE06, relaxed": -0.89}, "standard_deviation": {"HSE06, relaxed": 0.49}, "least": {"HSE06, relaxed": -1.53}, "most": {"HSE06, relaxed": -0.01}}, "the formation energy at charge 0, in eV": {"sites": 10, "mean": {"r²SCAN": 0.75, "HSE06": 0.9, "DD-PBE0": 0.89, "HISS": 0.8, "HSE06, relaxed": 0.89}, "standard_deviation": {"HSE06": 0.17, "DD-PBE0": 0.18, "HISS": 0.23, "HSE06, relaxed": 0.17}, "least": {"r²SCAN": 0.58, "HSE06": 0.66, "DD-PBE0": 0.64, "HISS": 0.46, "HSE06, relaxed": 0.66}, "most": {"r²SCAN": 1.09, "HSE06": 1.24, "HISS": 1.16, "HSE06, relaxed": 1.22}}, "the formation energy at charge −1, in eV": {"sites": 12, "mean": {"HSE06, relaxed": 0.47}, "standard_deviation": {"HSE06, relaxed": 0.42}, "most": {"HSE06, relaxed": 1.15}}, "the formation energy at charge −2, in eV": {"sites": 12, "mean": {"r²SCAN": -0.65, "HSE06": -0.74, "DD-PBE0": -1.49, "HISS": -1.62, "HSE06, relaxed": -0.81}, "standard_deviation": {"HISS": 0.6}, "most": {"r²SCAN": 0.08, "HSE06": 0.14, "DD-PBE0": -0.58, "HISS": -0.44, "HSE06, relaxed": 0.07}}}